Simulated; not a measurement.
{"series": "Core levels after a step on α-cristobalite SiO₂(101) with 4.9 single silanols per nm²: first SiMe₃(NMe₂) binds at O–H and loses NMe₂ as HNMe₂; and in this step a precursor of Al displaces the grafted silyl group, which leaves with Me", "what_changes": "the rest of the precursor", "about": "These values are gathered from the members' own records, and the series may have further members that aren't given here. A pair of members is compared in the methods that have both. The methods disagree on it if two put it in opposite orders, each by more than any stated margin, and it's otherwise too close to tell if one is within that margin. Signs are counted likewise. A percentage is null where the mean size is within the margin. Agreement between methods doesn't show that they're right.", "quantities": [{"quantity": "Al 2p3/2 binding energy from the clean face's vacuum level, in eV", "methods_and_checks": ["Plane-wave PAW DFT in VASP 6.6.1, as the difference of total energies with and without a core hole, corrected on a surface for the hole's periodic images. Each functional takes the same structure, which r²SCAN+rVV10 in our DFT code relaxed, mostly from a learned potential's proposal. Each element's binding energies are tied to one measured line, so the functionals' agreement on their size shows little, and it's their changes between members that test them. The runs have a frozen core, and on our test molecules r²SCAN's 2p shifts of Al, Si, P and S were on average 6 to 7% larger than all-electron PySCF's, by up to 0.6 eV, and some metals' were off by as large a share or more. A small shift whose initial- and final-state parts nearly cancel can be off by a larger one. A member with unlike atoms of an element gives the sort that its note names. Unless the quantity names an element, that atom can be of another element from one member to the next, as the one that binds comes first. Outside metals each face has its own zero, its vacuum level, so a change of binding energy between faces includes that of their potentials, and spectra wouldn't show it as it stands. Members can differ in their site and coverage, and their own records have the known errors."], "members": [{"member": "AlMe₃ monomer", "note": "2p3/2 of Al in C2H6Al, bonded to 2 C, and to 2 O of the surface; its sort is unchecked against measurements", "r²SCAN": 79.08, "HSE06": 79.04, "PBEsol": 78.95}, {"member": "Al₂Me₆", "note": "2p3/2 of Al in C5H15Al2, bonded to 3 C, and to O of the surface; its sort is unchecked against measurements", "r²SCAN": 79.17, "HSE06": 79.11, "PBEsol": 79.03}, {"member": "[AlMe₂(OiPr)]₂", "note": "2p3/2 of Al in C9H23Al2O2, bonded to 2 O and C, and to O of the surface; its sort is unchecked against measurements", "r²SCAN": 79.5, "HSE06": 79.47, "PBEsol": 79.34}], "agreement": {"margin": 0.1, "all methods": {"on_each_member's_sign": {"agree": 3, "disagree": 0}, "on_each_pair's_order": {"agree": 2, "disagree": 0, "too_close_to_tell": 1}}, "HSE06 against r²SCAN": {"on_each_member's_sign": {"agree": 3, "disagree": 0}, "on_each_pair's_order": {"agree": 2, "disagree": 0, "too_close_to_tell": 1}, "mean_difference": -0.0433, "mean_absolute_difference_as_percent_of_the_mean_size": 0.1, "mean_absolute_difference_in_changes_between_members_as_percent_of_their_mean_size": 7.1}, "PBEsol against r²SCAN": {"on_each_member's_sign": {"agree": 3, "disagree": 0}, "on_each_pair's_order": {"agree": 2, "disagree": 0, "too_close_to_tell": 1}, "mean_difference": -0.143, "mean_absolute_difference_as_percent_of_the_mean_size": 0.2, "mean_absolute_difference_in_changes_between_members_as_percent_of_their_mean_size": 7.1}}}, {"quantity": "C 1s binding energy from the clean face's vacuum level, in eV", "methods_and_checks": ["Plane-wave PAW DFT in VASP 6.6.1, as the difference of total energies with and without a core hole, corrected on a surface for the hole's periodic images. Each functional takes the same structure, which r²SCAN+rVV10 in our DFT code relaxed, mostly from a learned potential's proposal. Each element's binding energies are tied to one measured line, so the functionals' agreement on their size shows little, and it's their changes between members that test them. The runs have a frozen core, and on our test molecules r²SCAN's 2p shifts of Al, Si, P and S were on average 6 to 7% larger than all-electron PySCF's, by up to 0.6 eV, and some metals' were off by as large a share or more. A small shift whose initial- and final-state parts nearly cancel can be off by a larger one. A member with unlike atoms of an element gives the sort that its note names. Unless the quantity names an element, that atom can be of another element from one member to the next, as the one that binds comes first. Outside metals each face has its own zero, its vacuum level, so a change of binding energy between faces includes that of their potentials, and spectra wouldn't show it as it stands. Members can differ in their site and coverage, and their own records have the known errors."], "members": [{"member": "AlMe₃ monomer", "note": "1s of C in C2H6Al, bonded to 3 H and Al; its sort is unchecked against measurements", "r²SCAN": 289.08, "HSE06": 289.12, "PBEsol": 289.16}, {"member": "Al₂Me₆", "note": "1s of C in C5H15Al2, bonded to 3 H and Al; its sort is unchecked against measurements", "r²SCAN": 289.07, "HSE06": 289.1, "PBEsol": 289.14}, {"member": "[AlMe₂(OiPr)]₂", "note": "1s of C in C9H23Al2O2, bonded to 3 H and Al; its sort is unchecked against measurements", "r²SCAN": 288.94, "HSE06": 288.98, "PBEsol": 289.0}], "agreement": {"margin": 0.1, "all methods": {"on_each_member's_sign": {"agree": 3, "disagree": 0}, "on_each_pair's_order": {"agree": 2, "disagree": 0, "too_close_to_tell": 1}}, "HSE06 against r²SCAN": {"on_each_member's_sign": {"agree": 3, "disagree": 0}, "on_each_pair's_order": {"agree": 2, "disagree": 0, "too_close_to_tell": 1}, "mean_difference": 0.0367, "mean_absolute_difference_as_percent_of_the_mean_size": 0.0, "mean_absolute_difference_in_changes_between_members_as_percent_of_their_mean_size": null}, "PBEsol against r²SCAN": {"on_each_member's_sign": {"agree": 3, "disagree": 0}, "on_each_pair's_order": {"agree": 2, "disagree": 0, "too_close_to_tell": 1}, "mean_difference": 0.07, "mean_absolute_difference_as_percent_of_the_mean_size": 0.0, "mean_absolute_difference_in_changes_between_members_as_percent_of_their_mean_size": null}}}, {"quantity": "shift from the substrate's own line, of a surface atom that the species has changed, in eV", "methods_and_checks": ["Plane-wave PAW DFT in VASP 6.6.1, as the difference of total energies with and without a core hole, corrected on a surface for the hole's periodic images. Each functional takes the same structure, which r²SCAN+rVV10 in our DFT code relaxed, mostly from a learned potential's proposal. Each element's binding energies are tied to one measured line, so the functionals' agreement on their size shows little, and it's their changes between members that test them. The runs have a frozen core, and on our test molecules r²SCAN's 2p shifts of Al, Si, P and S were on average 6 to 7% larger than all-electron PySCF's, by up to 0.6 eV, and some metals' were off by as large a share or more. A small shift whose initial- and final-state parts nearly cancel can be off by a larger one. A member with unlike atoms of an element gives the sort that its note names. Unless the quantity names an element, that atom can be of another element from one member to the next, as the one that binds comes first. Outside metals each face has its own zero, its vacuum level, so a change of binding energy between faces includes that of their potentials, and spectra wouldn't show it as it stands. Members can differ in their site and coverage, and their own records have the known errors."], "members": [{"member": "AlMe₃ monomer", "note": "1s of surface O bonded to Si, and to Al of the species; its sort is unchecked against measurements", "r²SCAN": -1.34, "HSE06": -1.37, "PBEsol": -1.29}, {"member": "Al₂Me₆", "note": "1s of surface O bonded to Si, and to 2 Al of the species; its sort is unchecked against measurements", "r²SCAN": 0.04, "HSE06": 0.01, "PBEsol": 0.04}, {"member": "[AlMe₂(OiPr)]₂", "note": "1s of surface O bonded to Si, and to Al of the species; its sort is unchecked against measurements", "r²SCAN": -1.18, "HSE06": -1.21, "PBEsol": -1.15}], "agreement": {"margin": 0.1, "all methods": {"on_each_member's_sign": {"agree": 2, "disagree": 0, "too_close_to_tell": 1}, "on_each_pair's_order": {"agree": 3, "disagree": 0}}, "HSE06 against r²SCAN": {"on_each_member's_sign": {"agree": 2, "disagree": 0, "too_close_to_tell": 1}, "on_each_pair's_order": {"agree": 3, "disagree": 0}, "mean_difference": -0.03, "mean_absolute_difference_as_percent_of_the_mean_size": 3.5, "mean_absolute_difference_in_changes_between_members_as_percent_of_their_mean_size": 0.0}, "PBEsol against r²SCAN": {"on_each_member's_sign": {"agree": 2, "disagree": 0, "too_close_to_tell": 1}, "on_each_pair's_order": {"agree": 3, "disagree": 0}, "mean_difference": 0.0267, "mean_absolute_difference_as_percent_of_the_mean_size": 3.1, "mean_absolute_difference_in_changes_between_members_as_percent_of_their_mean_size": 3.6}}}]}